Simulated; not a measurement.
{"what": "The passage of one Mo atom through monolayer 1T-SnS₂ with no defect.", "series": ["Metals through monolayer 1T-SnS₂ with no defect (the metal changes)", "Mo through openings in monolayer 1T-SnS₂ (the opening changes)", "Mo through sheets with no defect (the sheet changes)"], "method": "Plane-wave PAW DFT in our DFT code, with a smooth cutoff about 450 eV, Gaussian smearing of 0.01 eV, a dipole correction and a search for lower electronic states at each minimum and top. Structures, and every value that names no other method, are from r²SCAN+rVV10 on Γ alone, at its own lattice constant. The values of HSE06+rVV10, rev-vdW-DF2, RPBE are single points at those structures, and not their own minima or saddles. HSE06's rVV10 has our DFT code's own fitted damping. RPBE has no dispersion. Each value under energies includes the change that r²SCAN+rVV10 gave on a Γ-centred 3×3 k-mesh. The periodic cell is neutral, with one guest, and the sheet free-standing, with no substrate, metal film or field. Energies are static, with no zero-point or thermal terms, and with collinear spin and no spin–orbit coupling.", "search": "The learned potential PET-MAD-S 1.6 proposed the structures: it dropped the atom on up to ten spots of each face (or of one, where they're alike) and put it at 16 random places in the sheet, all within 2.4 Å of the cell's middle, and relaxed 3 ways through, of which 2 had their minima relaxed in DFT. The minima and tops given here were then relaxed in r²SCAN+rVV10, with every atom free and the cell fixed, the tops by a climbing elastic band. The atom was also dropped on any of the usual sites that those lacked in r²SCAN+rVV10 itself. The path is the lowest over all those hops, which may be joined through copies by symmetry. Hops that looked far lower than the highest weren't climbed. No path was tried on which the atom stays behind in place of one of the sheet's, so a lower route may exist.", "lab_check": "The barriers are unchecked, as we found no measured one for a metal's passage through a known opening. Against related measurements, mostly on supported sheets or bulk crystals, r²SCAN+rVV10 missed two of our marks. Taking a top under the free atom's energy plus 0.3 eV as passable, it gave 4 of 5 reported outcomes (3 of them inferred with DFT's help), but not the only one that was blocked, Au at bilayer silica. For K on graphene it gave a binding 46% (0.46 eV) stronger, and a height just over 7% lower, than those on graphite, against marks of 25% and 7%. It met our marks on 6 bond lengths in graphene's holes (1.2% off on average; 4 are EXAFS fits of N-doped carbon powders) and on adatoms' sites and magnetism (5 of 6 right, but not Co's site).", "known_errors": "The search can miss a lower path or minimum. A second one, with other random starts and twice the effort, moved 5 of 58 random cases' barriers by over 0.1 eV: one down by 0.4 eV (53%), and four up by 8 to 14%. Another learned potential led DFT to a barrier over 0.1 eV lower in 2 of 27 (by 4 to 5%), and to such a deeper minimum in 1 of 28 (by 7% of its binding). Cells about twice as large moved 10 barriers by 0.05 eV on average (1.5% of their mean, but 45% of the smallest), and their binding energies by up to 7%, though the cases that depend most on the k-mesh weren't among them. In 4 cases VASP, on the same structures, differed by up to 0.02 eV in the barrier (at most 8%) and up to 0.13 eV in the binding energy (29% of that one).", "definitions": "A minimum counts if the guest has pulled none of the sheet's atoms from its place, or else only where no other was found. A landing is the lowest such one that an atom dropped from that side relaxed into, which can lie within the sheet, or at which the proposed paths stopped at over 2.0 Å from the middle on that side, if the way from there has the same top. A barrier is the path's top over that landing, so it leaves out the energy to get away again afterwards. The binding energy is the free atom's and the empty sheet's, less that of the deepest minimum that counts, which needn't lie on the path. A height is over the sheet's middle plane, as that lies about the atom. The solid metal is bcc Mo. An atom is out of its place if it has lost over half of its bonds or, except at a landing, if the guest has taken its site. Such exchanges weren't searched for, and can lie much deeper.", "empty_sheet": {"cell": "Sn16S32", "unstrained_lattice_constant_A": 3.655, "faces_are_alike": true, "widest_straight_channel_radius_to_the_nuclei_A": 1.21, "cell_moment_muB": {"r²SCAN+rVV10": 0.0, "HSE06+rVV10": 0.0, "rev-vdW-DF2": 0.0, "RPBE": 0.0}, "highest_filled_and_lowest_empty_level_from_the_upper_vacuum_eV": {"r²SCAN+rVV10": [-7.16, -5.14], "HSE06+rVV10": [-7.49, -4.97]}}, "free_atom_moment_muB": {"r²SCAN+rVV10": 6.0, "HSE06+rVV10": 6.0, "rev-vdW-DF2": 6.0, "RPBE": 6.0}, "outcome": "A trap lies on the path, out of which the atom has to climb about 3.0 eV in r²SCAN+rVV10, more than the barrier from above. In r²SCAN+rVV10 the cell's moment is 4 μB at the upper landing and 0 at the top, so the barrier assumes that the spin changes freely on the way.", "energies": {"barrier_from_above_eV": {"r²SCAN+rVV10": 1.5, "HSE06+rVV10": 1.25, "rev-vdW-DF2": 0.98, "RPBE": 1.13}, "binding_energy_eV": {"r²SCAN+rVV10": 4.35, "HSE06+rVV10": 4.14, "rev-vdW-DF2": 5.68, "RPBE": 4.63}, "top_over_the_free_atom_eV": {"r²SCAN+rVV10": -2.25, "HSE06+rVV10": -2.28, "rev-vdW-DF2": -3.76, "RPBE": -2.52}, "top_over_the_deepest_minimum_eV": {"r²SCAN+rVV10": 2.09, "HSE06+rVV10": 1.86, "rev-vdW-DF2": 1.92, "RPBE": 2.11}, "deepest_minimum_over_the_solid_metal_eV": {"r²SCAN+rVV10": 1.64}, "top_over_the_solid_metal_eV": {"r²SCAN+rVV10": 3.74}}, "landing_from_above": {"nearest_neighbours_A": {"S": [2.31, 2.31, 2.31], "Sn": [2.62]}, "guest_hirshfeld_moment_muB": 1.93, "guest_bader_charge_e": 1.1, "sheet_bonds_opened": ["S–Sn from 2.57 to 3.33 Å", "S–Sn from 2.57 to 3.33 Å", "S–Sn from 2.57 to 3.33 Å"], "largest_move_of_a_sheet_atom_A": 0.74, "cell_moment_muB": {"r²SCAN+rVV10": 4.0, "HSE06+rVV10": 4.0, "rev-vdW-DF2": 4.0, "RPBE": 4.0}, "about_the_moments": "On the finer k-mesh r²SCAN+rVV10 gives the cell 3.76 μB, so these moments, and the splitting of any levels, come partly from the coarser one.", "highest_filled_and_lowest_empty_level_from_the_upper_vacuum_eV": {"r²SCAN+rVV10": [-5.33, -5.07], "HSE06+rVV10": [-5.41, -4.91]}}, "top_of_the_path": {"nearest_neighbours_A": {"S": [2.12, 2.47, 2.58, 2.58], "Sn": [2.61, 2.61, 2.75]}, "guest_hirshfeld_moment_muB": 0.0, "guest_bader_charge_e": 0.97, "sheet_bonds_opened": ["S–Sn from 2.57 to 3.32 Å", "S–Sn from 2.57 to 3.19 Å", "S–Sn from 2.57 to 3.11 Å", "S–Sn from 2.57 to 3.40 Å", "S–Sn from 2.57 to 3.19 Å", "S–Sn from 2.57 to 3.88 Å", "S–Sn from 2.57 to 3.88 Å", "S–Sn from 2.57 to 3.11 Å", "S–Sn from 2.57 to 3.32 Å"], "largest_move_of_a_sheet_atom_A": 1.95, "cell_moment_muB": {"r²SCAN+rVV10": 0.0, "HSE06+rVV10": 0.0, "rev-vdW-DF2": 0.0, "RPBE": 0.0}, "highest_filled_and_lowest_empty_level_from_the_upper_vacuum_eV": {"r²SCAN+rVV10": [-5.93, -4.93], "HSE06+rVV10": [-6.25, -4.76]}, "energy_of_bending_the_sheet_alone_eV": 6.67}, "lower_minimum_with_an_atom_of_the_sheet_out_of_its_place": {"under_the_deepest_that_counts_eV": 1.9, "from_the_axis_A": 1.83, "nearest_neighbours_A": {"S": [2.41, 2.41, 2.44, 2.52, 2.53, 2.55], "Sn": [3.11]}, "sheet_bonds_opened": ["S–Sn from 2.57 to 4.86 Å", "S–Sn from 2.57 to 4.86 Å", "S–Sn from 2.57 to 4.86 Å"]}, "structures": {"about": "Cartesian positions in Å, from r²SCAN+rVV10, of the guest and of 24 of the sheet's atoms about its way.", "cell": [[14.62, 0.0, 0.0], [-7.31, 12.662, 0.0], [0.0, 0.0, 17.0]], "empty": ["Sn -0.91 1.58 0.00", "S 0.91 0.53 1.46", "S -0.91 -0.53 -1.46", "Sn -2.74 4.75 0.00", "S -0.91 3.69 1.46", "S -2.74 2.64 -1.46", "Sn 0.91 -1.58 0.00", "S 2.74 -2.64 1.46", "S 0.91 -3.69 -1.46", "Sn 2.74 1.58 0.00", "S 4.57 0.53 1.46", "S 2.74 -0.53 -1.46", "Sn 0.91 4.75 0.00", "S 2.74 3.69 1.46", "S 0.91 2.64 -1.46", "Sn 4.57 -1.58 0.00", "S -4.57 -2.64 1.46", "Sn -4.57 1.58 0.00", "S -2.74 0.53 1.46", "S -4.57 -0.53 -1.46", "Sn -0.91 -4.75 0.00", "Sn -2.74 -1.58 0.00", "S -0.91 -2.64 1.46", "S -2.74 -3.69 -1.46"], "landing_from_above": ["Mo -0.91 1.58 1.88", "Sn -0.91 1.58 -0.74", "S 1.07 0.44 1.67", "S -0.91 -0.67 -1.63", "Sn -2.77 4.79 0.00", "S -0.91 3.88 1.67", "S -2.87 2.71 -1.63", "Sn 0.94 -1.63 0.00", "S 2.75 -2.66 1.50", "S 0.93 -3.71 -1.46", "Sn 2.79 1.59 0.00", "S 4.60 0.53 1.50", "S 2.75 -0.54 -1.44", "Sn 0.94 4.79 0.00", "S 2.73 3.69 1.47", "S 1.04 2.71 -1.63", "Sn 4.58 -1.59 0.04", "S -4.58 -2.66 1.50", "Sn -4.62 1.59 0.00", "S -2.90 0.43 1.67", "S -4.58 -0.54 -1.44", "Sn -0.91 -4.76 0.00", "Sn -2.77 -1.63 0.00", "S -0.91 -2.63 1.47", "S -2.76 -3.71 -1.46"], "top_of_the_path": ["Mo -0.95 -0.51 0.56", "Sn -0.97 1.88 -0.50", "S 0.86 0.65 1.99", "S 0.03 -1.07 -1.23", "Sn -2.80 4.80 -0.14", "S -0.94 3.70 1.24", "S -2.90 2.76 -1.71", "Sn 1.11 -1.70 1.93", "S 3.13 -2.86 1.75", "S 0.90 -3.74 -1.36", "Sn 2.77 1.56 0.00", "S 4.58 0.55 1.51", "S 2.78 -0.49 -1.36", "Sn 0.90 4.80 -0.12", "S 2.68 3.70 1.42", "S 1.07 2.71 -1.63", "Sn 4.58 -1.51 -0.05", "S -4.59 -2.62 1.24", "Sn -4.55 1.57 0.01", "S -2.89 0.61 1.60", "S -4.75 -0.45 -1.71", "Sn -0.88 -4.76 0.00", "Sn -3.02 -1.68 -0.50", "S -1.05 -2.65 1.99", "S -2.72 -3.86 -1.64"]}, "run_times": ["relaxation with r²SCAN+rVV10 in our DFT code (3 atoms): 7 s on 8 vCPUs (AMD EPYC).", "starting structures, relaxed by the learned potential PET-MAD-S 1.6 (48 atoms): 23 s on 4 vCPUs (AMD EPYC).", "r²SCAN+rVV10 relaxations in our DFT code, with searches for lower electronic states, 17 runs (48 to 49 atoms): 19 to 204 s each on 16 vCPUs (AMD EPYC, Intel Xeon 6975P-C).", "a search for resting places and paths, by the learned potential PET-MAD-S 1.6 (49 atoms): 446 s on 8 vCPUs (AMD EPYC).", "r²SCAN+rVV10 climbing elastic band in our DFT code, with a search for lower electronic states at its top, 8 runs (49 atoms): 237 to 996 s each on 16 vCPUs (AMD EPYC).", "single points in our DFT code, with searches for lower electronic states, by r²SCAN+rVV10, rev-vdW-DF2, RPBE, 5 runs (1 to 49 atoms): 29 to 429 s each on 16 vCPUs (AMD EPYC, Intel Xeon).", "HSE06+rVV10 single point in our DFT code, started from r²SCAN+rVV10's, with searches for lower electronic states, 4 runs (1 to 49 atoms): 16 to 22 s each on one H200.", "HSE06+rVV10 single point in our DFT code, started from r²SCAN+rVV10's, with searches for lower electronic states (49 atoms): 26 s on one H100.", "single points in our DFT code, with searches for lower electronic states, by r²SCAN+rVV10 (48 atoms): 69 s on 16 vCPUs (AMD EPYC).", "r²SCAN+rVV10 relaxation of the solid metal in our DFT code (1 atoms): 9 s on 8 vCPUs (AMD EPYC)."]}